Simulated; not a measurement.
{"formula": "BaZn2O3", "space_group": "Immm", "property": "point defect", "of": {"defect": "N on O's site", "site": ["O", "4j", 0.5, 0, 0.2146]}, "method": {"name": "r²SCAN supercell at one k-point, searched from several starting structures in PBEsol, relaxed in VASP, given its energies by single points in our DFT code, corrected for its size, and set against HSE06's band edges", "program": "VASP 6.6.1 for the supercells' structures, with our DFT code for their energies, our DFT code for the band edges and the permittivity, and pydefect 0.10.1 for the correction", "known_error": "Twenty-four acceptors' levels were 0.26 eV from measured ones on average, and mostly too deep; formation energies were 0.5 eV off for Schottky and Frenkel pairs, nearly all in halides, and a like calculation of neutral oxygen vacancies was 0.8 eV off. All those tests but the oxygen vacancies' had VASP's energies for the supercells, and not our DFT code's. The cells weren't relaxed again in our DFT code, which would usually change the energies only slightly. A capture's relaxation and emission peak are more sensitive to that."}, "notes": ["N₂ and O₂ are taken as no richer than at 1000 K and 1 bar, and all else is at 0 K.", "Each charge's spin was chosen at a k-point that splits degenerate levels, and in PBEsol unless another came close there, so a higher one may be the true one. Only the nearest neighbours are listed, so longer bonds may be left out. HSE06 often makes so wide a gap too narrow, by a few tenths of an eV or, in the widest, by over 2 eV, so levels may lie further from one edge or both than is given, and one just inside the true gap may be missed. The edges' error also passes into the formation energies of charged states, and of those with a shallow or localised carrier.", "The remaining notes are on the crystal's structure and ground state.", "The gap of an oxide of Zn, Cd, In or tetravalent Sn in r²SCAN is often half the real one."], "values": {"host_band_gap_eV": 3.15, "stable_charges": null, "transition_levels": [{"charges": "+3/+1", "above_valence_band_eV": null, "below_conduction_band_eV": null}, {"charges": "+1/0", "above_valence_band_eV": null, "below_conduction_band_eV": null}, {"charges": "0/-1", "above_valence_band_eV": null, "below_conduction_band_eV": null}], "formation_energy_with_fermi_level_at_valence_band_top_eV": {"+3": null, "+2": null, "+1": null, "0": 2.49, "-1": 3.81}, "formation_energy_with_fermi_level_in_mid_gap_eV": 2.23, "growth_for_these_energies": {"favours_the_defect": "most", "chemical_potentials_from_elements_at_0_K_eV": {"N": -1.03, "O": -3.24}, "in_equilibrium_with": ["the phases into which the crystal would decompose, in its place", "N₂ gas at 1000 K and 1 bar", "solid ZnO from the Materials Project", "solid BaZnO₂ from the Materials Project", "solid BaZn₁₃ from the Materials Project"]}, "unpaired_electrons": {"+3": null, "+1": null, "0": 1, "-1": 0}, "capture_of_a_carrier": {"charge_before": 0, "captures": "electron", "zero_phonon_line_eV": 1.83, "relaxation_energy_eV": 0.78, "mean_phonon_energy_meV": 48, "huang_rhys_factor": null, "classical_barrier_to_nonradiative_capture_eV": null, "emission_peak_if_radiative_eV": 1.05, "emission_width_at_300_K_eV": 0.53}}, "structure": {"cell": {"a": 3.531, "b": 4.31, "c": 10.47}, "sites": [["Ba", "2a", 0, 0, 0], ["Zn", "4i", 0, 0, 0.3111], ["O", "2c", 0.5, 0.5, 0], ["O", "4j", 0.5, 0, 0.2146]], "relaxed_in": "r²SCAN", "starting_structure": "a calculated one from the Alexandria database"}, "ground_state": {"method": "r²SCAN", "program": "our DFT code", "energy_above_hull_meV_per_atom": 23, "magnetic_order": "none"}, "notes_on_the_results": {"notes": ["Charges from +3 to −1 were calculated, in a supercell of 54 atoms whose images lie 9.9 Å apart. There, at one mean-value k-point, away from Γ, VASP relaxed 20 defect structures with PBEsol, and then, with r²SCAN, the best at each charge that the defect held. A relaxation stops, often at its first step in the second functional, once it is predicted to gain under 4 meV more in the first or 8 meV in the second, and that gain is counted. One that runs out of steps may have up to 50 meV left. The size correction (after Kumagai and Oba) uses a static permittivity of 16 to 39 by axis. Of two sites it is on the one that is lowest at a charge of −1, by 0.66 eV in PBEsol. Its other charges were started only there, and on another site its levels may differ.", "Aligned by the mean electrostatic potential, HSE06's valence-band top lies 0.84 eV below r²SCAN's, and its conduction-band bottom 0.24 eV above r²SCAN's, whose gap is 2.07 eV with the supercell's settings. Unless it is said below, a deep level stays put while those edges move, so its depth changes by that edge's shift.", "The formation energies and levels are from single points in our DFT code with r²SCAN, at the same k-point, on the structures that VASP relaxed: the perfect cell's and the defect's at charges of +3, +2, +1, 0 and −1, and also as the trapped hole distorts it. The elements' energies are our DFT code's too, as the chemical potentials are. The structures, the spins, the orbitals that decide which states count and the relaxation that follows a capture are VASP's. So are r²SCAN's own gap and band edges above.", "A charge between +3 and +1 may be stable too.", "At a charge of −1, it has 4 Zn at 1.97 to 2.07 Å and 2 Ba at 2.85 Å, where O had 4 Zn at 2.03 to 2.17 Å and 2 Ba at 2.86 Å. At a charge of 0, with one unpaired electron and 47% of the atoms' spin on one N, it has 4 Zn at 1.99 to 2.21 Å and 2 Ba at 2.90 Å, where O had 4 Zn at 2.03 to 2.17 Å and 2 Ba at 2.86 Å. At a charge of +1, with two unpaired electrons and 40% of the atoms' spin on one N, it has 4 Zn at 2.02 to 2.21 Å and 2 Ba at 3.00 Å, where O had 4 Zn at 2.03 to 2.17 Å and 2 Ba at 2.86 Å. At a charge of +3, with two unpaired electrons and 76% of the atoms' spin on one N and one O, it has 1 O at 1.30 Å, 2 Zn at 2.12 to 2.24 Å and 1 Ba at 2.91 Å, where O had 4 Zn at 2.03 to 2.17 Å and 2 Ba at 2.86 Å (of which 1 Ba is now 3.09 Å away and 2 Zn are now 2.50 to 2.66 Å away), and one O atom has moved 1.7 Å towards the defect's site.", "These energies put the crystal 23 meV per atom above its competing phases of other formulas, which is within the functional's error, so it is taken as level with them, which narrows the chemical potentials' range or fixes them.", "At a charge of 0 the defect can capture an electron from the conduction-band bottom, which frees 1.83 eV. The atoms then move, by 1.9 amu^½ Å in mass-weighted distance, and give 0.78 eV to phonons, so the emission peaks at 1.05 eV. Of that relaxation, 0.36 eV is the correction for the cell's size, mostly for the ions' polarisation beyond it. The motion and its forces are only those within the cell. By the forces that set off that motion, the phonons' mean energy is 48 meV. That makes the band 0.45 eV wide at half its height in the cold, and 0.53 eV at 300 K. The classical barrier to capture and the Huang–Rhys factor are too sensitive to the small forces that were left on the initial structure to be given. Any error in HSE06's gap passes into these energies. Stiff modes rule the phonons' mean energy, so a Huang–Rhys factor made from it would be a lower bound. In our tests in GaN, this method's emission peaks were 0.15 to 0.9 eV too low.", "With two or more holes, this defect may have a lower structure than the search found, since the atoms around it can then bond or move in more ways than were tried. So the values that this is likeliest to change aren't given, and the others are for the structures that were found."]}, "run_times": {"this_property": ["Our DFT code, r²SCAN single point, 8 runs: from 3 s (6 atoms, 128 k-points) to 85 s (54 atoms, 1 k-point, spin-polarised) on 4 vCPUs, summing to 7.3 min.", "Our DFT code, HSE06 single point (6 atoms, 128 k-points): 16 s on 16 vCPUs (AMD EPYC).", "Our DFT code, r²SCAN single point with band energies, 2 runs (6 atoms, 243 k-points): 7 s (bands at 4 k-points) and 10 s (bands at 19 k-points) on 4 vCPUs (Intel Xeon).", "Our DFT code, r²SCAN DFPT Γ-point phonons, permittivity and Born charges with their ground state (6 atoms, 200 k-points, further k-points of its own for the field's response): 15 s on 16 vCPUs (AMD EPYC).", "pydefect, finite-size charge corrections, 30 runs: 2 to 4 s each on 4 vCPUs (AMD EPYC), summing to 76 s.", "Its runs, timed or not, include those on the perfect crystal, and any on an element, but not those behind its hull of competing phases."]}}